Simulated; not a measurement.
{"formula": "Ba7Fe(BO3)6", "space_group": "R-3", "property": "phonon spectrum", "method": {"name": "harmonic phonons by finite displacements in r²SCAN+U", "program": "The DFT code for the forces and phonopy 4.13 for the interpolation, with our own scripts for the force constants and sums", "known_error": "In our tests on crystals that r²SCAN makes magnetic metals, the highest optical frequency at Γ, without any longitudinal shift, was typically 4% from the measured one and at worst 19% (12 crystals), but it gave a stable ferromagnet (hcp Co) a large imaginary mode in two programs."}, "notes": ["The force constants are from frozen waves at 4 distinct wavevectors, on a superlattice that is at least 16 Å across.", "The k-mesh stands for a supercell 40 Å across, and not the 48 or more that we aim at in a metal, to keep within our limits on one calculation's memory and time.", "The electrons are smeared by 0.15 eV, which weakens any anomaly that comes from the Fermi surface.", "The sums over the modes are given whether or not the crystal survives to each temperature, and leave out anharmonicity, thermal expansion, the electrons' part and the spins' part.", "The k-points can move a metal's low modes far: in our tests a denser mesh raised one by half in one metal, and made a large imaginary one real in another.", "An instability that the Fermi surface causes between the calculated wavevectors could be missed, as could a weak one to a uniform strain.", "The Debye temperature is that of a Debye spectrum with the same mean frequency, and can lie far from the usual one, which rests on the sound waves.", "The dispersion's lines are in the reciprocal axes of the conventional cell, and run from Γ up to the wave that doubles the primitive cell. A point with * is interpolated, which is least sure for the lowest branches, and can make a real mode imaginary. Only the lowest and the highest modes are listed, and … stands for the rest.", "Wavevectors q are in the reciprocal axes of the conventional cell. After ≡ comes the shortest equivalent one.", "The remaining notes are on the crystal's structure and ground state.", "r²SCAN+U can choose the wrong magnetic order, or give one to a crystal that really has none."], "caution": "Some of these results are doubtful; see the notes after them.", "values": {"has_imaginary_modes": false, "highest_frequency_cm-1": 1260, "optical_frequencies_at_gamma_cm-1": [62, 65, 65, 66, 72, 72, 77, 77, 83, 84, 93, 93, 96, 98, 110, 110, 116, 116, 137, 148, 148, 153, 154, 154, 160, 160, 172, 174, 181, 181, 184, 185, 185, 199, 199, 200, 223, 223, 227, 227, 228, 250, 250, 253, 256, 263, 264, 264, 268, 268, 272, 273, 273, 292, 292, 294, 325, 528, 528, 531, 532, 536, 536, 560, 565, 565, 569, 569, 572, 739, 739, 743, 750, 750, 756, 843, 854, 854, 872, 872, 916, 1138, 1138, 1146, 1163, 1170, 1170, 1241, 1248, 1248, 1249, 1249, 1251], "frequencies_at_zone_boundary_cm-1": {"q = (1/2, 0, 1/2)": [43, 48, 49, 55, 58, 62, 62, 67, 72, 76, 82, 82, 86, 87, 92, 93, 99, 102, 110, 112, 116, 135, 144, 147, 149, 156, 160, 161, 165, 171, 174, 178, 181, 185, 185, 196, 196, 198, 200, 221, 222, 227, 230, 231, 244, 251, 255, 257, 258, 265, 265, 270, 270, 271, 274, 275, 280, 284, 289, 326, 526, 528, 529, 531, 535, 538, 555, 562, 565, 567, 572, 576, 738, 739, 742, 749, 753, 753, 856, 856, 862, 871, 875, 901, 1139, 1143, 1152, 1160, 1161, 1167, 1237, 1245, 1246, 1249, 1253, 1260], "q = (0, 1/2, 1) ≡ (1/2, 1/2, 0)": [45, 48, 50, 54, 56, 61, 66, 70, 72, 72, 79, 82, 84, 86, 90, 92, 96, 103, 108, 111, 122, 135, 143, 146, 151, 151, 158, 164, 165, 172, 175, 177, 185, 186, 190, 193, 196, 198, 204, 219, 224, 224, 230, 232, 248, 252, 253, 253, 259, 261, 267, 270, 272, 272, 274, 276, 281, 281, 293, 323, 524, 530, 531, 531, 534, 540, 555, 560, 561, 568, 574, 576, 738, 740, 742, 750, 753, 753, 847, 856, 860, 869, 885, 903, 1139, 1141, 1147, 1159, 1166, 1173, 1239, 1240, 1243, 1253, 1257, 1257], "q = (0, 0, 3/2) ≡ (0, 1, 1/2)": [49, 49, 50, 50, 59, 62, 70, 73, 73, 74, 74, 76, 86, 86, 88, 88, 96, 99, 99, 117, 125, 143, 143, 144, 147, 147, 160, 160, 160, 163, 180, 180, 184, 184, 192, 195, 195, 197, 206, 222, 222, 225, 228, 228, 246, 253, 253, 257, 264, 264, 265, 272, 272, 272, 275, 275, 290, 293, 293, 311, 523, 523, 532, 532, 536, 542, 555, 555, 564, 564, 577, 578, 738, 738, 744, 750, 750, 756, 846, 858, 858, 878, 878, 902, 1141, 1141, 1150, 1160, 1160, 1167, 1241, 1241, 1241, 1256, 1256, 1260]}, "dispersion_cm-1": {"(ζ, 0, 0)": {"ζ = 0": [0, 0, 0, 62, 65, 65, 66, 72, 72, 77, 77, 83, 84, 93, 93, 96, 98, 110, 110, 116, 116, 137, 148, 148, "…", 1170, 1170, 1241, 1248, 1248, 1249, 1249, 1251], "ζ = 3/4*": [46, 49, 51, 57, 61, 63, 66, 67, 70, 73, 75, 80, 83, 86, 90, "…", 1242, 1242, 1254, 1255, 1257], "ζ = 3/2": [45, 48, 50, 54, 56, 61, 66, 70, 72, 72, 79, 82, 83, 86, 90, "…", 1240, 1243, 1253, 1257, 1257]}, "(ζ, ζ, 0)": {"ζ = 0": [0, 0, 0, 62, 65, 65, 66, 72, 72, 77, 77, 83, 84, 93, 93, 96, 98, 110, 110, 116, 116, 137, 148, 148, "…", 1170, 1170, 1241, 1248, 1248, 1249, 1249, 1251], "ζ = 1/3*": [35, 39, 52, 56, 62, 64, 65, 68, 71, 74, 79, 81, 84, 87, 91, "…", 1243, 1244, 1252, 1255, 1257], "ζ = 1/2": [45, 48, 50, 54, 56, 61, 66, 70, 72, 72, 79, 82, 83, 86, 90, "…", 1240, 1243, 1253, 1257, 1257]}, "(0, 0, ζ)": {"ζ = 0": [0, 0, 0, 62, 65, 65, 66, 72, 72, 77, 77, 83, 84, 93, 93, 96, 98, 110, 110, 116, 116, 137, 148, 148, "…", 1170, 1170, 1241, 1248, 1248, 1249, 1249, 1251], "ζ = 3/4*": [48, 48, 54, 56, 56, 61, 61, 64, 68, 78, 81, 81, 82, 88, 88, 96, 96, 100, 113, 113, 115, 137, "…", 1169, 1240, 1240, 1241, 1256, 1256, 1257], "ζ = 3/2": [49, 49, 50, 50, 59, 62, 70, 73, 73, 74, 74, 76, 86, 86, 88, 88, 96, 99, 99, 117, 125, 143, 143, "…", 1167, 1241, 1241, 1241, 1256, 1256, 1260]}}, "density_of_states": {"bin_width_cm-1": 100, "percent_of_modes": [18, 22, 22, 1, 0, 12, 0, 6, 5, 1, 0, 6, 6]}, "mean_frequency_cm-1": 426, "mean_frequency_by_element_cm-1": {"Ba": 93, "Fe": 217, "B": 850, "O": 426}, "debye_temperature_of_the_mean_frequency_K": 817, "widest_gap_cm-1": 222, "branch_groups": [{"branches": 21, "range_cm-1": [0, 125], "kinetic_energy_percent": {"Ba": 87}}, {"branches": 18, "range_cm-1": [135, 207], "kinetic_energy_percent": {"O": 76, "Ba": 10}}, {"branches": 5, "range_cm-1": [219, 232], "kinetic_energy_percent": {"O": 82}}, {"branches": 15, "range_cm-1": [241, 294], "kinetic_energy_percent": {"O": 80}}, {"branches": 1, "range_cm-1": [311, 326], "kinetic_energy_percent": {"O": 93}}, {"branches": 6, "range_cm-1": [523, 542], "kinetic_energy_percent": {"O": 91}}, {"branches": 6, "range_cm-1": [555, 578], "kinetic_energy_percent": {"O": 87, "B": 12}}, {"branches": 6, "range_cm-1": [738, 756], "kinetic_energy_percent": {"B": 80, "O": 20}}, {"branches": 3, "range_cm-1": [843, 862], "kinetic_energy_percent": {"O": 97}}, {"branches": 2, "range_cm-1": [869, 885], "kinetic_energy_percent": {"O": 99}}, {"branches": 1, "range_cm-1": [898, 916], "kinetic_energy_percent": {"O": 100}}, {"branches": 6, "range_cm-1": [1138, 1174], "kinetic_energy_percent": {"B": 70, "O": 30}}, {"branches": 6, "range_cm-1": [1237, 1260], "kinetic_energy_percent": {"B": 72, "O": 28}}], "zero_point_energy_meV_per_atom": 79.2, "vibrational_free_energy_meV_per_atom": {"50 K": 79, "100 K": 76, "200 K": 64, "298 K": 44, "600 K": -51, "1000 K": -228}, "vibrational_entropy_J_per_K_mol_atoms": {"50 K": 2.6, "100 K": 7.6, "200 K": 16.1, "298 K": 22.6, "600 K": 36.6, "1000 K": 48.3}, "isochoric_heat_capacity_J_per_K_mol_atoms": {"50 K": 4.7, "100 K": 9.8, "200 K": 14.9, "298 K": 17.7, "600 K": 22.0, "1000 K": 23.7}, "isochoric_specific_heat_at_298_K_J_per_g_K": 0.414, "mean_on_site_force_constant_N_per_m": {"Ba": 88, "Fe": 181, "B": 553, "O": 260}, "rms_displacement_along_one_axis_at_298_K_Å": {"Ba": 0.103, "Fe": 0.083, "B": 0.092, "O": 0.11}, "rms_displacement_along_one_axis_at_0_K_Å": {"Ba": 0.04, "Fe": 0.042, "B": 0.056, "O": 0.064}, "rms_displacement_by_axis_at_298_K_Å": {"Ba": {"c": 0.101, "perpendicular to c": 0.104}, "Fe": {"c": 0.08, "perpendicular to c": 0.084}, "B": {"c": 0.088, "perpendicular to c": 0.094}, "O": {"c": 0.105, "perpendicular to c": 0.113}}}, "structure": {"cell": {"a": 13.056, "c": 9.61}, "sites": [["Ba", "3a", 0, 0, 0], ["Ba", "18f", 0.0425, 0.471, 0.3013], ["Fe", "3b", 0, 0, 0.5], ["B", "18f", 0.059, 0.1914, 0.2531], ["O", "18f", 0.0072, 0.254, 0.2057], ["O", "18f", 0.0367, 0.1479, 0.3893], ["O", "18f", 0.0395, 0.8645, 0.1712]], "relaxed_in": "r²SCAN+U (U = 2.5 eV on Fe)", "starting_structure": "a guess, made by putting other elements into another crystal's structure, and relaxing or resizing it with learned potentials"}, "ground_state": {"method": "r²SCAN+U", "program": "dft", "energy_above_hull_meV_per_atom": 5, "magnetic_order": "ferromagnetic", "kind_of_order_is_decided_in_this_method": false}, "notes_on_the_results": {"notes": ["The zone's boundary is listed only where a wave doubles the cell. The softest mode there has 77% of its kinetic energy on Ba and 15% on O. Ba moves furthest.", "It's calculated as a metal, without LO–TO splitting, so if the real crystal has a gap, the top of each band of modes may be too low.", "The forces are those of its calculated ferromagnetic order at 0 K.", "The remaining notes are on the crystal's structure and ground state.", "The magnetic order is undecided, since the lowest states are too close to rank with confidence.", "The Fe ions lie on a symmetry axis and, by a rough count from the net moment, may have their d level partly filled. Uniform strains that split it led to no clearly lower state, but no run started from a Jahn–Teller distortion that alternates from ion to ion. So r²SCAN+U could have missed a gap that needs such a distortion, or an order of the orbitals or charges.", "The ground state's Fermi level lies less than 0.1 eV below a gap of about 2.4 eV, with 1 hole between them for every 32 atoms. A functional without exact exchange, or a high symmetry, can spread out a carrier that the real crystal traps.", "The crystal comes out as a metal with its U, which suits insulators: a U favours moments, and an order of charges or orbitals that would open a gap can be missed."]}, "run_times": {"this_property": ["r²SCAN+U single point, 150 runs (spin-polarised): from 41 s (32 atoms, 128 k-points) to 4.0 min (64 atoms, 64 k-points) on 16 vCPUs, summing to 6.0 h.", "phonopy, phonon spectrum and thermal properties from given force constants (32 atoms): 2 s on 4 vCPUs (AMD EPYC).", "phonopy, phonon density of states from given force constants (32 atoms): 1 s on 4 vCPUs (AMD EPYC).", "phonopy, phonon dispersion from given force constants (32 atoms): 1 s on 4 vCPUs (AMD EPYC).", "Together these used 96 vCPU-hours."]}}